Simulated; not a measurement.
{"formula": "Mg2CdZnO4", "space_group": "I-42m", "property": "self-trapping of a carrier as a small polaron", "of": {"carrier": "electron"}, "method": {"name": "r²SCAN supercell at one k-point, searched from several distortions in PBEsol, with the carrier's self-interaction avoided by taking its energy from an orbital of the distorted, neutral cell and its forces from a run with a twentieth of it", "program": "VASP 6.6.1, with our DFT code for the permittivities", "known_error": "In 34 cases in oxides and halides, of which only three were free holes, it agreed with measurement on whether a carrier traps itself."}, "notes": ["A starting distortion around a single atom was calculated for Cd, and for no other element.", "The remaining notes are on the crystal's structure and ground state.", "The gap of an oxide of Zn, Cd, In or tetravalent Sn in r²SCAN is often half the real one."], "structure": {"cell": {"a": 4.707, "c": 9.241}, "sites": [["Mg", "4d", 0, 0.5, 0.25], ["Cd", "2a", 0, 0, 0], ["Zn", "2b", 0, 0, 0.5], ["O", "8i", 0.2304, 0.2304, 0.3649]], "relaxed_in": "r²SCAN", "starting_structure": "a calculated one from the Alexandria database"}, "values": {"trapping_energy_eV": 0.0}, "ground_state": {"method": "r²SCAN", "program": "our DFT code", "energy_above_hull_meV_per_atom": 99, "magnetic_order": "none"}, "notes_on_the_results": {"notes": ["The supercell has 80 atoms, and its images lie 10.4 Å apart. In that cell, at one mean-value k-point, away from Γ, VASP relaxed one starting distortion with PBEsol, in which it never bound the electron, and then that one with r²SCAN. In r²SCAN, at that k-point, the undistorted cell's lowest empty orbital is 59% on O, 23% on Cd, 10% on Zn and 8% on Mg, counting only what lies within spheres about the atoms, which would miss much of it if it is s-like.", "No self-trapped electron was found. From the likeliest starting structure it spread too far to count as localised in both functionals, even when the forces that it exerts on the atoms were artificially increased. So the trapping energy is given as 0. A large polaron, wider than the cell, isn't ruled out."]}, "run_times": {"this_property": ["Our DFT code, r²SCAN single point (8 atoms, 5×5×5 k-mesh): 4 s on 4 vCPUs (AMD EPYC 9R45).", "Our DFT code, r²SCAN DFPT Γ-point phonons, permittivity and Born charges with their ground state (8 atoms, 128 k-points, further k-points of its own for the field's response): 39 s on 4 vCPUs (AMD EPYC)."]}}